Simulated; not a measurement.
{"formula": "Ba2CuAl4Si3", "space_group": "P-4m2", "property": "optical response and colour of a metal", "method": {"name": "r²SCAN", "program": "dft", "known_error": "In our tests on 21 metals, its reflectance near 633 nm missed the measured one by 4 percentage points in the median, but by 19 to 28 in copper, TiN and AuAl₂, and in an earlier test by 38 in VN."}, "notes": ["The spectrum is that of independent particles, without local fields or spin–orbit coupling. The free electrons' damping isn't calculated, but taken as 0.1 eV. The transitions between bands are smeared by 0.1 eV, and their lifetimes, which would smooth peaks and dips, are left out.", "A reflectance is a flat surface's at normal incidence, and the colour is that of its mirror reflection in daylight. They and ε are means over polarisations. The film is free-standing and has that mean ε, and the sunlight is AM1.5G. The sphere is far smaller than the wavelength, and a value for a range is a mean over photon energy. The dip is the lowest clear local minimum from 390 to 750 nm, and its place is only rough.", "The lowest plasmon is taken as the first energy at which ε₁ rises through zero with an ε₂ under 2, or under 5 if that zero is sharp. The strongest peak of energy loss can lie far higher. Over 8 eV ε₁ often grazes zero, so the plasmon can be many eV wide, and another zero could have counted. Its energy hasn't been tested against measurement."], "values": {"unscreened_plasma_energy_of_free_electrons_eV": 3.39, "least_unscreened_plasma_energy_over_polarisations_eV": 1.36, "polarisation_of_plasmon_and_onset": "across c", "lowest_plasmon_eV": 12.64, "interband_onset_eV": null, "reflectance_percent": {"450 nm": 55, "550 nm": 52, "633 nm": 53, "650 nm": 53}, "permittivity_at_633_nm": {"ε1": 1.7, "ε2": 20}, "dip_in_reflectance": {"wavelength_nm": 560, "reflectance_percent": 52}, "interband_ε2": {"0.5 eV": 64, "0.75 eV": 33, "1 eV": 30, "1.25 eV": 26, "1.5 eV": 24, "2 eV": 20, "3 eV": 16, "5 eV": 7.3}, "colour_CIELAB": {"L*": 78, "a*": 1, "b*": -2, "C*": 2}, "sunlight_absorbed_by_an_opaque_piece_percent": 42, "daylight_through_a_10_nm_film_percent": 23, "width_of_hyperbolic_range_eV": 0.0, "absorption_of_a_small_sphere_in_water_um2_per_um3": {"400 to 700 nm": 13, "700 to 1350 nm": 5.2}, "mean_interband_ε2_from_800_to_2500_nm": 32}, "structure": {"cell": {"a": 4.505, "c": 10.505}, "sites": [["Ba", "2g", 0, 0.5, 0.2435], ["Cu", "1a", 0, 0, 0], ["Al", "1c", 0.5, 0.5, 0.5], ["Al", "1d", 0, 0, 0.5], ["Al", "2g", 0, 0.5, 0.8838], ["Si", "1b", 0.5, 0.5, 0], ["Si", "2g", 0, 0.5, 0.6247]], "relaxed_in": "r²SCAN", "starting_structure": "a calculated one from the Alexandria database"}, "ground_state": {"method": "r²SCAN", "program": "dft", "energy_above_hull_meV_per_atom": 105, "magnetic_order": "none"}, "notes_on_the_results": {"notes": ["The free electrons' plasma energy is 3.39 eV (4.0 across c and 1.4 along c). The plasmon is given for light polarised across c, where the crystal conducts best. That polarisation's ε₁ first rises through zero at 1.88 eV, but with an ε₂ of 19 that is too damped to count as a plasmon. The lowest zero that is sharp, or has little loss, is the plasmon at 12.64 eV.", "For light polarised across c, the ε₂ of the transitions between bands is already over 1 at 0.3 eV, the lowest energy that is looked at, so no onset is given. A clear window, in which it stays under 1 just above the plasmon, is looked for only where the plasmon lies under 5 eV.", "The absorption of a small sphere of it in water has no strong, clear peak between 0.5 and 5 eV, but rises to 67 μm² per μm³ by 5 eV. The sphere's plasmon needs ε₁ near −3.5 and a small ε₂.", "From 0.3 eV, the lowest energy that is looked at, to 1.88 eV, ε₁ is negative for one polarisation and positive for another, and that is the widest of several such stretches. But to count as hyperbolic it has to be larger in size than ε₂ in both, and no such range is 0.05 eV wide. Within that stretch it comes nearest at 0.56 eV, where ε is −71 + 75i across c and 26 + 25i along c."]}, "run_times": {"this_property": ["r²SCAN single point with independent-particle optics (10 atoms, 294 k-points, 147-point k-mesh for the optics, 104 bands, k·p interpolation between the k-points): 1.9 min on 4 vCPUs (Intel Xeon)."]}}